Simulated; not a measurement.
{"formula": "Mg4Pd7Pt", "space_group": "P-1", "property": "orbital make-up of the electronic states", "method": {"name": "r²SCAN, with Löwdin's projections of the states", "program": "our DFT code", "known_error": "In our tests on 61 crystals, our DFT code and VASP agreed within 0.05 eV on a centre and 1 point on a share nine times in ten, but another choice of orbitals often changes a share by 10 to 60% of itself, and typically moves a centre by 0.1 eV, or by 0.3 for an early metal's d and 0.7 for a metal's p."}, "notes": ["Our DFT code projects the states on free atoms' orbitals, made orthogonal by Löwdin's method, and our own script averages over energy, so counts and shares are approximate.", "A shell's centre is the mean energy of the middle 80% of its filled states, over all its element's atoms, and its marks are the means around their 10% and 90% points. Its count includes its share of the bonds, so a formally empty shell has one too.", "Energies are from the Fermi level, and states are counted down to −12 eV. A shell may have gaps between its marks, so its centre is a mean and needn't be a level. Weight in a distant band can pull a mark far out, and the centre too.", "Densities of states are of both spins, and are converged to about 5%, except beside narrow peaks and in dips. Those at the Fermi level are averaged over about 0.1 eV, so beside a steep edge they take in its tail.", "These states are calculated without spin–orbit coupling, which would split Pt 5d."], "caution": "Some of these results are doubtful; see the notes after them.", "structure": {"cell": {"a": 5.537, "b": 6.221, "c": 6.262, "alpha": 73.07, "beta": 64.81, "gamma": 78.36}, "sites": [["Mg", "2i", 0.1011, 0.3138, 0.1902], ["Mg", "2i", 0.3371, 0.3123, 0.6547], ["Pd", "1a", 0, 0, 0], ["Pd", "2i", 0.1766, 0.6641, 0.3295], ["Pd", "2i", 0.2505, 0.9964, 0.5018], ["Pd", "2i", 0.389, 0.6557, 0.8412], ["Pt", "1d", 0.5, 0, 0]], "relaxed_in": "r²SCAN", "starting_structure": "a calculated one from the Alexandria database"}, "values": {"filled_shells": {"Pd 4d": {"electrons_per_atom": 9.5, "centre_eV": -2.69, "lower_mark_eV": -4.4, "upper_mark_eV": -1.0}, "Pt 5d": {"electrons_per_atom": 9.3, "centre_eV": -2.84, "lower_mark_eV": -4.7, "upper_mark_eV": -0.9}}, "states_at_the_fermi_level_per_eV_per_atom": 0.41, "mean_states_per_eV_per_atom_in_ranges_from_the_fermi_level": {"−1.5 to 0 eV": 1.03, "−0.3 to 0 eV": 0.43, "0 to 0.3 eV": 0.4, "0 to 1.5 eV": 0.3}, "shares_at_the_fermi_level_percent": {"Pd 4d": 48, "Pt 5d": 9, "the rest": 43}, "states_at_the_fermi_level_per_eV_per_atom_of_its_element": {"Pd 4d": 0.34, "Pt 5d": 0.47}}, "ground_state": {"method": "r²SCAN", "program": "our DFT code", "energy_above_hull_meV_per_atom": 63, "magnetic_order": "none"}, "notes_on_the_results": {"notes": ["Within 1.5 eV of the Fermi level the density of states, per eV and atom and averaged over about 0.1 eV, is highest (1.66) at −1.45 eV. Within 1.5 eV of the Fermi level it is lowest (0.25) at +1.15 eV.", "The rest of the states lies in shells that aren't named, such as most elements' outer s, or in no orbital, as between the atoms. At the Fermi level it is so large that the named shells are a poor description. Most metals' empty p shells aren't projected on, so their neighbours' counts and shares take in part of that weight."]}, "run_times": {"this_property": ["Our DFT code, r²SCAN single point with density of states (12 atoms, 294 k-points, 1,716-point k-mesh for the density of states): 2.8 min on 16 vCPUs (Intel Xeon)."]}}